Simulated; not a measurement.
{"formula": "K2PtTe2", "space_group": "Immm", "property": "spin–orbit splittings at the band edges", "method": {"name": "r²SCAN with spin–orbit coupling", "program": "dft", "known_error": "In our tests on 11 semiconductors with no atom heavier than tellurium, r²SCAN's split-off energies were typically 5% under the measured ones (in Carrier and Wei, arXiv:cond-mat/0403409), while its gaps are usually too narrow, and its spin splittings have had only one test against measurement (Sakano et al., arXiv:1205.3005)."}, "notes": ["The bands, and so the gap, were made self-consistent with spin–orbit coupling, with no atom moved.", "The crystal has an inversion, which with time reversal keeps every level twofold, so no band's spins are split.", "Coordinates of k are in the reciprocal axes of the conventional cell.", "The remaining notes are on the crystal's structure and ground state.", "A crystal with this formula and space group has been made, but this one began from another, predicted structure, and needn't have the same arrangement of atoms.", "Without spin–orbit coupling, a narrow gap in r²SCAN+rVV10 of a compound of Sb, Te, Hg or Tl can be too wide as well as too narrow."], "structure": {"cell": {"a": 4.039, "b": 5.704, "c": 14.586}, "sites": [["K", "4i", 0, 0, 0.3615], ["Pt", "2b", 0, 0.5, 0.5], ["Te", "4i", 0, 0, 0.1179]], "relaxed_in": "r²SCAN+rVV10", "starting_structure": "a calculated one from the Alexandria database"}, "values": {"r²SCAN_gap_without_the_coupling_eV": 0.9, "r²SCAN_gap_with_the_coupling_eV": 0.87, "valence_top_at": "zone-boundary point k = (0, 0, 1)", "conduction_bottom_at": "near k = (0.26, 0, 1)", "valence_spin_splitting_meV": 0, "valence_spin_splitting_coefficient_α_eV_Å": 0, "conduction_spin_splitting_meV": 0, "conduction_spin_splitting_coefficient_α_eV_Å": 0}, "ground_state": {"method": "r²SCAN+rVV10", "program": "dft", "energy_above_hull_meV_per_atom": 24, "magnetic_order": "none"}, "notes_on_the_results": {"notes": ["Without the coupling, the valence edge at the zone-boundary point k = (0, 0, 1) has three levels within 1.36 eV. With it, the second pair of levels there lies 944 meV lower than the first, and the third 1.60 eV lower. The closest fit to one threefold level has a split-off energy of 717 meV. That doesn't count as a value, since levels so far apart may be unrelated, and fit by chance.", "Without the coupling, the conduction edge isn't a threefold level that lies clear of the other bands, so it gets no split-off energy.", "The remaining notes are on the crystal's structure and ground state.", "The crystal lies 24 meV per atom above another structure of this formula, one from the Materials Project in space group Immm too but with its atoms arranged differently."]}, "run_times": {"this_property": ["r²SCAN single point, 2 runs (5 atoms): 7 s (48 k-points) and 11 s (240 k-points) on 4 vCPUs (Intel Xeon).", "r²SCAN single point with band energies, 3 runs (5 atoms, 48 k-points): from 7 s (bands at 15 k-points) to 11 s (bands at 79 k-points) on 4 vCPUs (Intel Xeon), summing to 27 s.", "r²SCAN+SOC single point with band energies (5 atoms, 48 k-points, with a search for the band edges over many further k-points): 11 s on 16 vCPUs (Intel Xeon).", "Together these used 5.9 vCPU-minutes."]}}